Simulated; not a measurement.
{"formula": "LiPbBiBr6", "space_group": "P-31c", "property": "Bader charges", "method": {"name": "r²SCAN+rVV10, with Bader's analysis of the density", "program": "our DFT code", "known_error": "In our tests on over 100 crystals, our DFT code's and VASP's mean charges of an element differed by 0.01 e in the median, and by about 0.3 e at most, in perchlorates, where our DFT code's match a calculation with all the electrons."}, "notes": ["A Bader charge is not an oxidation state: in a salt it's usually smaller, and in an alloy it also counts how the atoms share the space.", "Our own script averages the atoms' charges, and gives any maximum of the density on a bond between two like atoms of a non-metal or metalloid to those atoms.", "The values leave out spin–orbit coupling.", "The remaining notes are on the crystal's structure and ground state.", "Without spin–orbit coupling, the gap in r²SCAN+rVV10 of a compound of Pb, Bi or Po can be far wider than the real one, as it is in PbTe and Bi₂Te₃.", "With spin–orbit coupling a gap in r²SCAN+rVV10 is usually too narrow, so it needn't be nearer the real one than the gap without."], "structure": {"cell": {"a": 7.087, "c": 13.084}, "sites": [["Li", "2c", "1/3", "2/3", 0.25], ["Pb", "2b", 0, 0, 0], ["Bi", "2d", "2/3", "1/3", 0.25], ["Br", "12i", 0.0152, 0.3628, 0.1276]], "relaxed_in": "r²SCAN+rVV10", "starting_structure": "a calculated one from the Alexandria database"}, "values": {"mean_charges_e": {"Li": 0.91, "Pb": 1.24, "Bi": 1.54, "Br": -0.62}, "mean_basin_volumes_Å3": {"Li": 3.9, "Pb": 25.5, "Bi": 21.9, "Br": 38.6}}, "ground_state": {"method": "r²SCAN+rVV10", "program": "our DFT code", "energy_above_hull_meV_per_atom": 19, "magnetic_order": "none"}, "run_times": {"this_property": ["Our DFT code, r²SCAN+rVV10 single point with Bader charges (18 atoms, 75 k-points): 13 s on 16 vCPUs (Intel Xeon)."]}}